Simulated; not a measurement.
{"title": "On fluorinated α-Al₂O₃(0001), with 10.2 F per nm², one Al atom takes 2 CO", "sort": "ligand addition", "process": "A model of a step in thermal atomic layer etching. Materials and reagents are varied systematically, so this pair needn't be a known or workable etch.", "surface": "fluorinated α-Al₂O₃(0001), with 10.2 F per nm². The reacting atom is one of the top Al atoms, chosen for its bonds to F. As prepared it has 2 O and 2 F as neighbours, of which 1 F is terminal. But the starting surface here is a rebuilt form that a search found, 0.97 eV below the prepared one in r²SCAN+rVV10, in which the Al atom has moved 5.5 Å and has 3 F and 3 O as neighbours.", "notation": "Each energy is that of its equation's right side less the left, so it's negative where energy is released. What isn't in square brackets is a gas.", "series": [{"series": "On fluorides and fluorinated surfaces, a metal atom takes 2 CO", "what_changes": "the surface", "here": "fluorinated α-Al₂O₃(0001), with 10.2 F per nm²"}, {"series": "On surfaces of Al₂O₃ that end in a halide, a metal atom takes 2 CO", "what_changes": "the face or the site", "here": "fluorinated α-Al₂O₃(0001), with 10.2 F per nm²"}, {"series": "On fluorinated α-Al₂O₃(0001), with 10.2 F per nm², one Al atom takes 2 of a neutral base", "what_changes": "the ligand", "here": "CO"}, {"series": "On fluorinated α-Al₂O₃(0001), with 10.2 F per nm², one Al atom takes one CO after another", "what_changes": "their number", "here": 2}], "method": {"slab": "The slab was cut from the bulk crystal, with 4 Al–O₃–Al layers, of which the lowest is held. Some of the top layer's O were each exchanged for two F, at places that were sought with the learned potential PET-MAD and ranked in r²SCAN+rVV10. Its back has the same ending, which is held too. For this record DFT relaxed all but the 42 held atoms of the slab's 154 (Al₅₆O₇₀F₂₈), in a periodic cell of 12.58 by 12.58 Å at 120° (1.37 nm²) that is 30 Å high.", "dft": "Plane-wave PAW DFT in our DFT code, with a cutoff of 570 eV (around which the plane waves fade out), the Γ point alone, Gaussian smearing of 0.02 eV and a dipole correction. Each gas is one molecule in a box, at the same cutoff. Structures were converged on r²SCAN+rVV10's own forces, to 0.03 eV/Å unless a doubt says otherwise, by our optimiser, in which a learned potential only chooses the next point. Each energy is then a single point with a search for lower electronic states, magnetic ones included. The values in HSE06-D3(BJ), rev-vdW-DF2, RPBE and ωB97M-V are such single points on r²SCAN+rVV10's structures, and not those methods' own minima or saddles. RPBE has no dispersion term, so can put a state that dispersion binds, as it does a large adsorbed molecule, far too high.", "search": "Each changed surface was searched with the potential PET-MAD-S 1.6, learned from r²SCAN without spin, with D3(BJ) added, in 432 to 672 relaxations from random starts, short hot dynamics, ligands placed anew and hops of anions. Only forms in which every ligand is whole and bonded to the reacting atom, and no other metal atom has moved by over 1.6 Å, were counted. Those counts include a deeper search, from new starts and with more moves of anions, for the starting surface, the surface with 1 CO on its Al atom, the surface with 2 CO on its Al atom and the surface without its Al atom and 3 F. The prepared surface stays the start unless DFT puts another form over 0.1 eV lower. A further search began from a form of the state before that DFT had relaxed. The vacancy was also searched without the limit on moves, which found nothing over 0.1 eV below the given form. More starts were then made from these states' forms and their relatives' (with other ligands, or more or fewer, on this slab or a like one), and most were first relaxed and ranked with a second learned potential. Such a start led DFT to the given form of [the starting surface] and [the surface without its Al atom and 3 F]. This record's counts and times leave out that ranking, and the starts that weren't kept. Molecules' shapes and spins were searched with the learned potential OrbMol-v2. DFT relaxed the lowest one or few of each, and its own lowest is given. A lower form may exist."}, "known_errors": ["This sort of step hasn't been checked against measurements on surfaces.", "A search with twice the effort and another seed led DFT to a form of one of the changed surfaces over 0.1 eV lower in 11 of 46 repeated cases (by up to 1.33 eV). Those repeats were made without any deeper search. On halides, slabs with 1.5 to 2.1 times the atoms changed 12 cases' energies by 0.076 eV on average (2.1% of their mean size), and by at most 0.22. VASP, on the same structures and where it found the same total moments, changed 26 cases' energies by 0.035 eV on average (1.3% of their mean size), and by at most 0.18. A finer k-mesh changed 24 cases' energies by 0.007 eV on average (0.2% of their mean size), and by at most 0.08.", "With two or more ligands on the atom, one search alone can miss a far lower form. ", "Molecules and crystals passed our check of the changes between like cases, against measured or tabulated enthalpies, which include the vibrations that these energies lack. r²SCAN+rVV10's mean errors, with their shares of the enthalpies' mean size, were 0.17 eV (5%) for 19 sublimations of halides, 0.10 eV (9%) for 13 gaseous dimers and adducts, 0.31 eV (33%) for 9 gas reactions that each exchange two to four F for Cl (half of it from InF₃ alone) and 0.33 eV (35%) for 4 reactions that form gaseous acetylacetonates. In the first two groups its values mostly lie above the enthalpies. On r²SCAN+rVV10's structures the four shares were 4, 8, 50 and 52% in HSE06-D3(BJ); 11, 10, 39 and 46% in rev-vdW-DF2; 43, 42, 41 and 53% in RPBE; 4, 5, 35 and 24% in ωB97M-V.", "Energies are electronic ones, extrapolated to no smearing, with no zero-point, thermal or entropy terms and no spin–orbit coupling. They hold for this slab and coverage, and the slab's size wasn't varied for this case.", "These are differences between minima. No barrier was calculated, nor any decomposition of the ligands, and each gas is the one written molecule, though some would condense or form larger ones."], "values": [{"quantity": "energy to take up the last ligand", "definition": "[the surface with 1 CO on its Al atom] + CO → [the surface with 2 CO on its Al atom]", "eV": {"r²SCAN+rVV10": -0.03, "HSE06-D3(BJ)": 0.02, "rev-vdW-DF2": 0.01, "RPBE": 0.39, "ωB97M-V": 0.09}, "agreement": "The 4 methods with dispersion lie on both sides of zero, and span 0.12 eV."}, {"quantity": "energy for the atom to leave with its ligands", "definition": "[the surface with 2 CO on its Al atom] → [the surface without its Al atom and 3 F] + AlF₃(CO)₂", "eV": {"r²SCAN+rVV10": 3.95, "HSE06-D3(BJ)": 3.83, "rev-vdW-DF2": 3.48, "RPBE": 2.15, "ωB97M-V": 3.73}, "agreement": "The 4 methods with dispersion agree on the sign, and span 0.47 eV, or 12% of r²SCAN+rVV10's value. RPBE, without dispersion, has the same sign as r²SCAN+rVV10."}, {"quantity": "energy for the atom to leave as its plain halide", "definition": "[the starting surface] → [the surface without its Al atom and 3 F] + AlF₃", "eV": {"r²SCAN+rVV10": 4.46, "HSE06-D3(BJ)": 4.29, "rev-vdW-DF2": 3.89, "RPBE": 2.86, "ωB97M-V": 4.3}, "agreement": "The 4 methods with dispersion agree on the sign, and span 0.57 eV, or 13% of r²SCAN+rVV10's value. RPBE, without dispersion, has the same sign as r²SCAN+rVV10."}, {"quantity": "energy of the whole removal from this site", "definition": "[the starting surface] + 2 CO → [the surface without its Al atom and 3 F] + AlF₃(CO)₂", "eV": {"r²SCAN+rVV10": 3.29, "HSE06-D3(BJ)": 3.22, "rev-vdW-DF2": 2.9, "RPBE": 2.15, "ωB97M-V": 3.33}, "agreement": "The 4 methods with dispersion agree on the sign, and span 0.43 eV, or 13% of r²SCAN+rVV10's value. RPBE, without dispersion, has the same sign as r²SCAN+rVV10."}], "notes": ["With 1 CO, 1 of the surface's own F has gone to a new site, and that state's energy includes this, on which the methods can differ much.", "In the search for the surface with 2 CO on its Al atom, the learned potential met a form 0.23 eV below its own lowest, in which a ligand was no longer bonded to the reacting atom, and which DFT didn't calculate. That form was passed over, so the state may be metastable.", "With 2 CO, 1 of the surface's own F has gone to a new site, and that state's energy includes this, on which the methods can differ much."], "states": {"about": "All of these are r²SCAN+rVV10's, unless a key names another method. An atom's number is its place in the cell, and a bonded neighbour is any atom within about 1.3 times the sum of the covalent radii. A slab's gap and edges are those of the whole thin slab at its k-points, surface states and underside included, so they aren't the material's own. Where a molecule has no bound empty level, its LUMO is a state of its box. The dipole is the whole cell's, and is positive where its positive end is on top. Numbers differ from state to state. Positions are those of the reacting atom, its ligands and their bonded neighbours, or of the atoms around a vacancy, with the vacuum along +z.", "each": [{"state": "the starting surface", "formula": "Al₅₆O₇₀F₂₈", "other_starts_relaxed_by_dft_lie_higher_by_eV": [0.2, 0.27, 0.4, 0.97], "bonded_neighbours_Å": {"Al144": "F136 1.73, F149 1.85, F150 1.91, O127 1.89, O125 1.92, O121 1.93"}, "bonds_that_tie_it_to_the_surface_Å": {"Al144": [1.73, 1.85, 1.89, 1.91, 1.92, 1.93]}, "bader_charges_e": {"Al144": 2.62}, "gap_eV": {"r²SCAN+rVV10": 5.84, "HSE06-D3(BJ)": 6.89}, "band_edges_from_the_vacuum_eV": {"r²SCAN+rVV10": {"highest_filled": -8.89, "lowest_empty": -3.05}, "HSE06-D3(BJ)": {"highest_filled": -9.8, "lowest_empty": -2.9}}, "dipole_e_Å": 0.89, "positions_Å": "O121 10.51 3.51 14.92; O125 9.64 1.13 14.73; O127 12.09 1.51 14.76; F136 9.49 2.67 16.96; Al144 10.77 1.96 16.04; F149 10.54 0.27 16.77; F150 12.40 2.51 16.88"}, {"state": "the surface with 1 CO on its Al atom", "formula": "Al₅₆CO₇₁F₂₈", "other_starts_relaxed_by_dft_lie_higher_by_eV": [1.17, 1.5, 1.5, 1.5, 1.84], "bonded_neighbours_Å": {"Al144": "F136 1.76, F152 1.89, O127 1.84, O125 1.89, O121 1.92, C155 2.15"}, "bonds_that_tie_it_to_the_surface_Å": {"Al144": [1.76, 1.84, 1.89, 1.89, 1.92]}, "ligands'_bonds_to_metal_atoms_Å": ["CO: C155–Al144 2.15"], "rise_from_its_starting_place_Å": 0.0, "bader_charges_e": {"Al144": 2.6, "C155": 1.1, "sum over the ligands": 0.01}, "gap_eV": {"r²SCAN+rVV10": 4.31, "HSE06-D3(BJ)": 5.79}, "dipole_e_Å": 1.06}, {"state": "the surface with 2 CO on its Al atom", "formula": "Al₅₆C₂O₇₂F₂₈", "other_starts_relaxed_by_dft_lie_higher_by_eV": [0.0, 1.12], "bonded_neighbours_Å": {"Al144": "F136 1.75, O127 1.82, O121 1.87, O125 1.94, C157 2.16, C155 2.26"}, "bonds_that_tie_it_to_the_surface_Å": {"Al144": [1.75, 1.82, 1.87, 1.94]}, "ligands'_bonds_to_metal_atoms_Å": ["CO: C155–Al144 2.26", "CO: C157–Al144 2.16"], "rise_from_its_starting_place_Å": 0.02, "bader_charges_e": {"Al144": 2.59, "C155": 1.11, "C157": 1.09, "sum over the ligands": 0.0}, "gap_eV": {"r²SCAN+rVV10": 4.18, "HSE06-D3(BJ)": 5.61}, "band_edges_from_the_vacuum_eV": {"r²SCAN+rVV10": {"highest_filled": -8.74, "lowest_empty": -4.56}, "HSE06-D3(BJ)": {"highest_filled": -9.64, "lowest_empty": -4.03}}, "dipole_e_Å": 1.08, "positions_Å": "O121 10.52 3.51 14.87; O125 9.71 1.12 14.82; O127 12.22 1.45 15.07; F136 9.41 2.67 16.90; Al144 10.84 2.10 16.06; C155 12.03 3.61 17.26; O156 12.54 4.39 17.88; C157 11.24 0.98 17.87; O158 11.42 0.58 18.89"}, {"state": "CO", "formula": "CO", "bader_charges_e": {"C1": 1.21}}, {"state": "the surface without its Al atom and 3 F", "formula": "Al₅₅O₇₀F₂₅", "other_starts_relaxed_by_dft_lie_higher_by_eV": [0.55, 0.56, 0.66, 0.76, 0.76, 0.93], "bonded_neighbours_Å": {"O125": "Al143 1.69, Al119 1.81, Al106 1.92", "O127": "Al144 1.74, Al113 1.78, Al106 1.87", "O121": "Al141 1.74, Al117 1.78, Al106 1.86", "Al141": "F147 1.64, F134 1.88, O133 1.74, O121 1.74", "Al143": "O125 1.69, O120 1.70, O129 1.71", "F148": "Al144 1.64", "Al119": "O133 1.77, O125 1.81, O88 1.90, O101 1.94, O98 2.00, F136 1.81", "F136": "Al119 1.81, Al110 1.83"}, "gap_eV": {"r²SCAN+rVV10": 5.66, "HSE06-D3(BJ)": 6.65}, "dipole_e_Å": 0.97, "positions_Å": "Al119 8.04 1.61 13.92; O121 10.47 3.60 14.77; O125 9.54 1.13 14.81; O127 12.18 1.55 14.78; F136 6.96 0.37 14.67; Al141 8.96 3.99 15.53; Al143 9.84 -0.53 15.00; F148 13.44 2.67 17.14"}, {"state": "AlF₃(CO)₂", "formula": "AlC₂O₂F₃", "bonded_neighbours_Å": {"Al1": "F3 1.66, F2 1.66, F4 1.66, C5 2.25, C7 2.25"}, "bader_charges_e": {"Al1": 2.6, "F2": -0.87, "F3": -0.87, "F4": -0.87, "C5": 1.16, "C7": 1.16}, "homo_lumo_gap_eV": {"r²SCAN+rVV10": 6.07, "HSE06-D3(BJ)": 7.7}, "positions_Å": "Al1 7.78 8.51 9.01; F2 6.64 7.48 8.38; F3 7.34 9.64 10.14; F4 9.36 8.41 8.51; C5 7.35 9.98 7.37; O6 7.14 10.72 6.55; C7 8.21 7.03 10.64; O8 8.42 6.29 11.46"}, {"state": "AlF₃", "formula": "AlF₃", "bonded_neighbours_Å": {"Al1": "F4 1.63, F3 1.63, F2 1.63"}, "bader_charges_e": {"Al1": 2.6, "F4": -0.87}}]}, "run_times": ["r²SCAN+rVV10 relaxation in our DFT code, with the learned potential PET-MAD choosing the steps, 32 runs (150 to 158 atoms): 64 to 509 s each on 16 vCPUs (AMD EPYC, AMD EPYC 9755, Intel Xeon, Intel Xeon 6975P-C).", "r²SCAN+rVV10 single point in our DFT code, with a search for lower electronic states, 31 runs (150 to 158 atoms): 54 to 229 s each on 16 vCPUs (AMD EPYC, AMD EPYC 9755, Intel Xeon, Intel Xeon 6975P-C).", "search for low forms with the learned potential PET-MAD and D3(BJ), 12 runs (150 to 158 atoms): 781 to 7,473 s each on 16 vCPUs (AMD EPYC, Intel Xeon).", "search for low forms with the learned potential PET-MAD and D3(BJ), 2 runs (154 atoms): 2,964 to 3,187 s each on 32 vCPUs (AMD EPYC, Intel Xeon).", "rev-vdW-DF2 single point in our DFT code, with a search for lower electronic states, 5 runs (150 to 158 atoms): 77 to 417 s each on 16 vCPUs (AMD EPYC 9755, Intel Xeon).", "RPBE single point in our DFT code, with a search for lower electronic states, 5 runs (150 to 158 atoms): 32 to 79 s each on 16 vCPUs (AMD EPYC, AMD EPYC 9755).", "HSE06-D3(BJ) single point in our DFT code, with a search for lower electronic states, 5 runs (150 to 158 atoms): 13 to 21 s each on one H100.", "ωB97M-V single point in our DFT code, with a search for lower electronic states, 5 runs (150 to 158 atoms): 32 to 42 s each on one H100.", "search for a molecule's low forms with the learned potential OrbMol-v2, 3 runs (3 to 8 atoms): 7 to 28 s each on 8 vCPUs (AMD EPYC, Intel Xeon).", "r²SCAN+rVV10 relaxation of a molecule in our DFT code, with the learned potential OrbMol-v2 choosing the steps, 3 runs (2 to 8 atoms): 11 to 94 s each on 16 vCPUs (AMD EPYC, Intel Xeon).", "r²SCAN+rVV10 single point of a molecule in our DFT code, with a search for lower electronic states, 3 runs (2 to 8 atoms): 29 to 48 s each on 8 vCPUs (AMD EPYC).", "rev-vdW-DF2 single point of a molecule in our DFT code, with a search for lower electronic states, 3 runs (2 to 8 atoms): 18 to 24 s each on 8 vCPUs (AMD EPYC).", "RPBE single point of a molecule in our DFT code, with a search for lower electronic states, 3 runs (2 to 8 atoms): 10 to 14 s each on 8 vCPUs (AMD EPYC).", "HSE06-D3(BJ) single point of a molecule in our DFT code, with a search for lower electronic states, 2 runs (2 to 4 atoms): 18 to 20 s each on 8 vCPUs (AMD EPYC).", "ωB97M-V single point of a molecule in our DFT code, with a search for lower electronic states, 2 runs (2 to 4 atoms): 63 to 92 s each on 8 vCPUs (AMD EPYC).", "HSE06-D3(BJ) single point of a molecule in our DFT code, with a search for lower electronic states (8 atoms): 8 s on one H200.", "ωB97M-V single point of a molecule in our DFT code, with a search for lower electronic states (8 atoms): 12 s on one H200."]}